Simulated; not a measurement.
{"formula": "Ca2GeO4", "space_group": "I4/mmm", "property": "point defect", "of": {"defect": "Li on Ca's site"}, "method": {"name": "HSE06 supercell at one k-point, with the atoms held where r²SCAN left them after a search in PBEsol, and corrected for its size", "program": "VASP 6.6.1, with our DFT code for the band gap and the permittivities, and pydefect 0.10.1 for the correction", "known_error": "Only two deep acceptors' levels were checked, which were 0.06 and 0.13 eV deeper than measured; it binds localised holes less deeply than our study in r²SCAN, by up to 2 eV in the widest gaps."}, "notes": ["Charges from +1 to −1 were calculated, in a supercell of 63 atoms whose images lie 9.8 Å apart. There, at one mean-value k-point, away from Γ, VASP relaxed eleven defect structures with PBEsol, and then, with r²SCAN, the best at each charge that the defect held. A relaxation stops, often at its first step in the second functional, once it is predicted to gain under 4 meV more in the first or 8 meV in the second, and that gain is counted. One that runs out of steps may have up to 50 meV left. The size correction (after Kumagai and Oba) uses a static permittivity of 12 to 25 by axis.", "This Li has no valence electron left to give once the defect's charge is −1, so at +1 the further holes are on the host's atoms. Only the nearest neighbours are listed, so longer bonds may be left out.", "The remaining notes are on the crystal's structure and ground state.", "A real form can lie above another if it is made at high pressure or temperature. DFT can also misrank two forms, as r²SCAN puts rutile above anatase, and hcp Co above bcc.", "The gap in r²SCAN is typically 20 to 30% too narrow, by our tests."], "caution": "Some of these results are doubtful; see the notes after them.", "values": {"host_band_gap_eV": 5.08, "stable_charges": [1, -1], "further_charges_may_be_stable": true, "transition_levels": [{"charges": "+1/-1", "above_valence_band_eV": 0.68, "below_conduction_band_eV": 4.4}]}, "structure": {"cell": {"a": 3.73, "c": 11.706}, "sites": [["Ca", "4e", 0, 0, 0.3543], ["Ge", "2a", 0, 0, 0], ["O", "4c", 0, 0.5, 0], ["O", "4e", 0, 0, 0.1614]], "relaxed_in": "r²SCAN", "starting_structure": "a calculated one from the Materials Project"}, "ground_state": {"method": "r²SCAN", "program": "our DFT code", "energy_above_hull_meV_per_atom": 99, "magnetic_order": "none"}, "notes_on_the_results": {"notes": ["VASP then ran HSE06 on three of the defect's structures and on the perfect cell, with the atoms held. Those are the states that were stable in r²SCAN or might become so, and the hybrid hasn't tested any other charge. The valence-band top is the perfect cell's highest level, moved by r²SCAN's step from its k-point to the true top, and the gap of 5.1 eV is HSE06's by our DFT code.", "As the Fermi level rises through the gap, the defect's charge goes from +1 to −1. (+1/−1) lies 0.68 eV above the valence-band top and 4.40 eV below the conduction-band bottom. It takes more than one electron at once, but there the charge 0 lies 0.06 eV higher, so near that a negative U isn't shown.", "Counting from the valence-band top, the study from r²SCAN's energies, in the same gap, has (+1/0) unsettled at 0.01 eV; (0/−1) at 1.05 eV. That study's energy at a charge of 0 isn't plain r²SCAN's, whose self-interaction tends to spread a carrier. The trapped hole's energy is taken from its orbital, as calculated in the same structure without that carrier.", "At a charge of −1, it has 5 O at 2.07 to 2.68 Å, where Ca had 9 O at 2.26 to 2.64 Å (of which 4 O are now 2.86 to 2.90 Å away). At a charge of +1, it has 4 O at 1.95 to 2.41 Å, where Ca had 9 O at 2.26 to 2.64 Å (of which 5 O are now 2.84 to 3.01 Å away), and lies 0.4 Å off the site, and one O atom has moved 1.0 Å off its site, and two O have formed a bond of 1.55 Å.", "At a charge of +1, HSE06 leaves a force of 0.8 eV/Å, net of any in the perfect cell, on an atom, so that state might gain up to some tenths of an eV by relaxing. With self-interaction taken out, the study in r²SCAN traps a hole 1.05 eV from the valence-band top, at a charge of 0. Methods can differ by half an eV or more on such a carrier, even on one structure.", "HSE06 often makes so wide a gap too narrow, by a few tenths of an eV or, in the widest, by over 2 eV, so levels may lie further from one edge or both than is given, and one just inside the true gap may be missed.", "The remaining notes are on the crystal's structure and ground state.", "The crystal lies 99 meV per atom above another structure of this formula, a measured one (COD 2104154) in space group Pnma."]}, "run_times": {"this_property": ["Our DFT code, r²SCAN single point (7 atoms, 100 k-points): 5 s on 4 vCPUs (AMD EPYC).", "Our DFT code, HSE06 single point with band energies (7 atoms, 75 k-points, bands at 3 k-points): 16 s on 16 vCPUs (AMD EPYC).", "Our DFT code, r²SCAN single point with band energies (7 atoms, 243 k-points, bands at 4 k-points): 4 s on 4 vCPUs (AMD EPYC).", "Our DFT code, r²SCAN DFPT Γ-point phonons, permittivity and Born charges with their ground state (7 atoms, 100 k-points, further k-points of its own for the field's response): 20 s on 4 vCPUs (AMD EPYC).", "pydefect, finite-size charge corrections, 26 runs: 2 to 4 s each on 4 vCPUs (AMD EPYC), summing to 72 s.", "Its runs, timed or not, include those on the perfect crystal, and the semilocal search for the defect's structures."]}}